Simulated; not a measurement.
{"series": "A molecule breaks one of a surface atom's bonds (the etchant: HF; the surface: Si(100)-(2×1), with one H on each dimer atom; the site: 1; the bond: to *Si (a back bond); the atom's end groups: F; the atom's bonds to the solid: 3; the strain, in %: -2)", "what_changes": "the proton's relay", "about": "These values are gathered from the members' own records, and the series may have further members that aren't given here. A pair of members is compared in the methods that have both. The methods disagree on it if two put it in opposite orders, each by more than any stated margin, and it's otherwise too close to tell if one is within that margin. Signs are counted likewise. A percentage is null where the mean size is within the margin. Agreement between methods doesn't show that they're right.", "quantities": [{"quantity": "the adsorption energy, in eV", "methods_and_checks": ["Plane-wave PAW DFT on slabs in VASP 6.6.1, with no zero-point terms. A learned potential proposed the structures, r²SCAN+rVV10 converged them, and any other method is a single point on those. Where 17 saddles from the same search were set against experiments, mostly for small molecules on silicon and metals, r²SCAN+rVV10's energy from the gas was off by 0.38 eV on average (70% of their mean size), and too low in 16. Against seven measured activation energies of eliminations from silanes, halodisilanes and germanes in the gas, r²SCAN+rVV10 with zero-point terms was off by 0.18 eV on average (8%), and missed our mark on the changes between like reactions (0.28 eV off, or about 100% of their mean size). On those molecules ωB97M-V (7%) and CCSD(T) (5%) met our marks. The highest step of one atom's removal didn't predict the measured activation energies of eight whole etches of Si and SiO₂, and missed our mark. Three of those, all by halogens or their atoms, had a stage for which no path to a stable product was found, and the other five were off by 0.8 eV on average (about 80%). These checks, and any counts of repeated searches, are from calculations in our DFT code, another code. The quickest 26 of 28 steps that were searched afresh in both codes had the same sort of outcome, though in one a search found only a part of the path. Their r²SCAN+rVV10 barriers and other energies differed by a mean 0.018 eV (under 2%), and by at most 0.05 eV but for two reaction energies (0.13 and 0.28 eV), whose searches probably found different products. The other 2 weren't compared. RPBE has no dispersion term, so can put a state that dispersion binds, as it does a large adsorbed molecule, far too high. The methods' agreement is therefore also counted without it. A value “on a cluster” is a hybrid's on the slab, corrected to the named method on a cluster that is cut from it, and so isn't independent of that hybrid's."], "members": [{"member": "H₂O", "note": "Its own record lists a doubt. Its path starts with one bond already parted, for which no saddle was located.", "r²SCAN+rVV10": -0.9, "HSE06-D3(BJ)": -0.79, "rev-vdW-DF2": -0.82, "RPBE": -0.23, "ωB97M-V on a cluster": -0.79}, {"member": "none", "note": "Its own record lists a doubt.", "r²SCAN+rVV10": -0.39, "HSE06-D3(BJ)": -0.32, "rev-vdW-DF2": -0.34, "RPBE": -0.04, "ωB97M-V on a cluster": -0.34}], "agreement": {"margin": 0.03, "all methods but RPBE and ωB97M-V on a cluster": {"on_each_member's_sign": {"agree": 2, "disagree": 0}, "on_each_pair's_order": {"agree": 1, "disagree": 0}}, "all methods": {"on_each_member's_sign": {"agree": 2, "disagree": 0}, "on_each_pair's_order": {"agree": 1, "disagree": 0}}, "HSE06-D3(BJ) against r²SCAN+rVV10": {"on_each_member's_sign": {"agree": 2, "disagree": 0}, "on_each_pair's_order": {"agree": 1, "disagree": 0}, "mean_difference": 0.09, "mean_absolute_difference_as_percent_of_the_mean_size": 14.0, "mean_absolute_difference_in_changes_between_members_as_percent_of_their_mean_size": 7.8}, "rev-vdW-DF2 against r²SCAN+rVV10": {"on_each_member's_sign": {"agree": 2, "disagree": 0}, "on_each_pair's_order": {"agree": 1, "disagree": 0}, "mean_difference": 0.065, "mean_absolute_difference_as_percent_of_the_mean_size": 10.1, "mean_absolute_difference_in_changes_between_members_as_percent_of_their_mean_size": 5.9}, "RPBE against r²SCAN+rVV10": {"on_each_member's_sign": {"agree": 2, "disagree": 0}, "on_each_pair's_order": {"agree": 1, "disagree": 0}, "mean_difference": 0.51, "mean_absolute_difference_as_percent_of_the_mean_size": 79.1, "mean_absolute_difference_in_changes_between_members_as_percent_of_their_mean_size": 62.7}, "ωB97M-V on a cluster against r²SCAN+rVV10": {"on_each_member's_sign": {"agree": 2, "disagree": 0}, "on_each_pair's_order": {"agree": 1, "disagree": 0}, "mean_difference": 0.08, "mean_absolute_difference_as_percent_of_the_mean_size": 12.4, "mean_absolute_difference_in_changes_between_members_as_percent_of_their_mean_size": 11.8}}}, {"quantity": "the reaction energy, in eV", "methods_and_checks": ["Plane-wave PAW DFT on slabs in VASP 6.6.1, with no zero-point terms. A learned potential proposed the structures, r²SCAN+rVV10 converged them, and any other method is a single point on those. Where 17 saddles from the same search were set against experiments, mostly for small molecules on silicon and metals, r²SCAN+rVV10's energy from the gas was off by 0.38 eV on average (70% of their mean size), and too low in 16. Against seven measured activation energies of eliminations from silanes, halodisilanes and germanes in the gas, r²SCAN+rVV10 with zero-point terms was off by 0.18 eV on average (8%), and missed our mark on the changes between like reactions (0.28 eV off, or about 100% of their mean size). On those molecules ωB97M-V (7%) and CCSD(T) (5%) met our marks. The highest step of one atom's removal didn't predict the measured activation energies of eight whole etches of Si and SiO₂, and missed our mark. Three of those, all by halogens or their atoms, had a stage for which no path to a stable product was found, and the other five were off by 0.8 eV on average (about 80%). These checks, and any counts of repeated searches, are from calculations in our DFT code, another code. The quickest 26 of 28 steps that were searched afresh in both codes had the same sort of outcome, though in one a search found only a part of the path. Their r²SCAN+rVV10 barriers and other energies differed by a mean 0.018 eV (under 2%), and by at most 0.05 eV but for two reaction energies (0.13 and 0.28 eV), whose searches probably found different products. The other 2 weren't compared. RPBE has no dispersion term, so can put a state that dispersion binds, as it does a large adsorbed molecule, far too high. The methods' agreement is therefore also counted without it. A value “on a cluster” is a hybrid's on the slab, corrected to the named method on a cluster that is cut from it, and so isn't independent of that hybrid's. A relay comes back unchanged, so it can't change this energy. Any differences here only show which forms of the surface and the product each case's search found."], "members": [{"member": "H₂O", "note": "Its own record lists a doubt.", "r²SCAN+rVV10": -0.79, "HSE06-D3(BJ)": -0.56, "rev-vdW-DF2": -0.67, "RPBE": -0.28, "ωB97M-V on a cluster": -0.77}, {"member": "none", "note": "Its own record lists a doubt.", "r²SCAN+rVV10": -0.79, "HSE06-D3(BJ)": -0.56, "rev-vdW-DF2": -0.67, "RPBE": -0.28, "ωB97M-V on a cluster": -0.76}], "agreement": {"margin": 0.03, "all methods but RPBE and ωB97M-V on a cluster": {"on_each_member's_sign": {"agree": 2, "disagree": 0}, "on_each_pair's_order": {"agree": 0, "disagree": 0, "too_close_to_tell": 1}}, "all methods": {"on_each_member's_sign": {"agree": 2, "disagree": 0}, "on_each_pair's_order": {"agree": 0, "disagree": 0, "too_close_to_tell": 1}}, "HSE06-D3(BJ) against r²SCAN+rVV10": {"on_each_member's_sign": {"agree": 2, "disagree": 0}, "on_each_pair's_order": {"agree": 0, "disagree": 0, "too_close_to_tell": 1}, "mean_difference": 0.23, "mean_absolute_difference_as_percent_of_the_mean_size": 29.1, "mean_absolute_difference_in_changes_between_members_as_percent_of_their_mean_size": null}, "rev-vdW-DF2 against r²SCAN+rVV10": {"on_each_member's_sign": {"agree": 2, "disagree": 0}, "on_each_pair's_order": {"agree": 0, "disagree": 0, "too_close_to_tell": 1}, "mean_difference": 0.12, "mean_absolute_difference_as_percent_of_the_mean_size": 15.2, "mean_absolute_difference_in_changes_between_members_as_percent_of_their_mean_size": null}, "RPBE against r²SCAN+rVV10": {"on_each_member's_sign": {"agree": 2, "disagree": 0}, "on_each_pair's_order": {"agree": 0, "disagree": 0, "too_close_to_tell": 1}, "mean_difference": 0.51, "mean_absolute_difference_as_percent_of_the_mean_size": 64.6, "mean_absolute_difference_in_changes_between_members_as_percent_of_their_mean_size": null}, "ωB97M-V on a cluster against r²SCAN+rVV10": {"on_each_member's_sign": {"agree": 2, "disagree": 0}, "on_each_pair's_order": {"agree": 0, "disagree": 0, "too_close_to_tell": 1}, "mean_difference": 0.025, "mean_absolute_difference_as_percent_of_the_mean_size": 3.2, "mean_absolute_difference_in_changes_between_members_as_percent_of_their_mean_size": null}}}]}